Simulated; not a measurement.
{"formula": "Sc4Mo2Ge3C3", "space_group": "C2/c", "property": "electric field gradients and quadrupole couplings", "method": {"name": "r²SCAN", "program": "dft", "known_error": "In our tests on 74 crystals, 83 quadrupole couplings of various elements lay typically 10% from the measured ones, and within 25% four times in five, though small ones can be far off."}, "notes": ["The gradients are for atoms at rest. Vzz is the tensor's principal value of largest size. A coupling is the size of eQVzz/h, for the isotope's tabulated quadrupole moment Q (Stone, IAEA, INDC(NDS)-0833, 2021). A site's number counts its element's sites in the structure's order."], "caution": "Some of these results are doubtful; see the notes after them.", "structure": {"cell": {"a": 9.669, "b": 5.626, "c": 13.593, "beta": 103.65}, "sites": [["Sc", "8f", 0.1149, 0.0757, 0.0969], ["Sc", "8f", 0.2138, 0.0888, 0.4028], ["Mo", "8f", 0.0635, 0.4117, 0.9218], ["Ge", "4e", 0, 0.8557, 0.25], ["Ge", "8f", 0.1393, 0.4481, 0.2488], ["C", "4c", 0.25, 0.25, 0], ["C", "8f", 0.0795, 0.2609, 0.4998]], "relaxed_in": "r²SCAN", "starting_structure": "a calculated one from the Open Quantum Materials Database"}, "values": {"sites": {"Sc1": {"Vzz_1e21_V_per_m2": 1.13, "asymmetry": 0.22, "Vzz_axis": "towards a neighbouring C", "isotope": "45Sc", "quadrupole_coupling_size_MHz": 6.01, "highest_NQR_line_MHz": 1.28}, "Sc2": {"Vzz_1e21_V_per_m2": 0.61, "asymmetry": 0.07, "Vzz_axis": "towards a neighbouring C", "isotope": "45Sc", "quadrupole_coupling_size_MHz": 3.24, "highest_NQR_line_MHz": 0.695}, "Mo": {"Vzz_1e21_V_per_m2": 2.75, "asymmetry": 0.7, "isotope": "95Mo", "quadrupole_coupling_size_MHz": 1.46, "highest_NQR_line_MHz": 0.407}, "Ge1": {"Vzz_1e21_V_per_m2": -17.0, "asymmetry": 0.23, "isotope": "73Ge", "quadrupole_coupling_size_MHz": 80.7, "highest_NQR_line_MHz": 13.4}, "Ge2": {"Vzz_1e21_V_per_m2": -17.9, "asymmetry": 0.07, "isotope": "73Ge", "quadrupole_coupling_size_MHz": 84.9, "highest_NQR_line_MHz": 14.1}, "C1": {"Vzz_1e21_V_per_m2": -1.1, "asymmetry": 0.62}, "C2": {"Vzz_1e21_V_per_m2": -0.63, "asymmetry": 0.82}}}, "ground_state": {"method": "r²SCAN", "program": "dft", "energy_above_hull_meV_per_atom": 0, "magnetic_order": "none"}, "notes_on_the_results": {"notes": ["At Mo, Ge1, Ge2, C1 and C2, a coarser mesh of k-points may change the gradient by up to a quarter, or by 0.04 × 10²¹ V/m² where it is small.", "Where the asymmetry is near 1, Vzz's sign and axis say little."]}, "run_times": {"this_property": ["r²SCAN single point with electric field gradients, 2 runs (24 atoms): 20 s (300 k-points) and 60 s (576 k-points) on 16 vCPUs."]}}